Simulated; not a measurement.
{"formula": "SrLa2Pd4Ge4", "space_group": "Immm", "property": "electric field gradients and quadrupole couplings", "method": {"name": "r²SCAN", "program": "our DFT code", "known_error": "In our tests on 74 crystals, 83 quadrupole couplings of various elements lay typically 10% from the measured ones, and within 25% four times in five, though small ones can be far off."}, "notes": ["The gradients are for atoms at rest. Vzz is the tensor's principal value of largest size. A coupling is the size of eQVzz/h, for the isotope's tabulated quadrupole moment Q (Stone, IAEA, INDC(NDS)-0833, 2021). A site's number counts its element's sites in the structure's order."], "caution": "Some of these results are doubtful; see the notes after them.", "values": {"sites": {"Sr": {"Vzz_1e21_V_per_m2": -1.26, "asymmetry": 0.65, "isotope": "87Sr", "quadrupole_coupling_size_MHz": 9.3, "highest_NQR_line_MHz": 1.5}, "La": {"Vzz_1e21_V_per_m2": 4.35, "asymmetry": 0.7, "Vzz_axis": "along b", "isotope": "139La", "quadrupole_coupling_size_MHz": 21.7, "highest_NQR_line_MHz": 4.4}, "Pd1": {"Vzz_1e21_V_per_m2": 1.9, "asymmetry": 0.19, "isotope": "105Pd", "quadrupole_coupling_size_MHz": 30.4, "highest_NQR_line_MHz": 9.05}, "Pd2": {"Vzz_1e21_V_per_m2": 15.3, "asymmetry": 0.25, "isotope": "105Pd", "quadrupole_coupling_size_MHz": 244, "highest_NQR_line_MHz": 72.3}, "Ge1": {"Vzz_1e21_V_per_m2": -4.46, "asymmetry": 0.75, "isotope": "73Ge", "quadrupole_coupling_size_MHz": 21.1, "highest_NQR_line_MHz": 3.35}, "Ge2": {"Vzz_1e21_V_per_m2": 0.67, "asymmetry": 0.55, "isotope": "73Ge", "quadrupole_coupling_size_MHz": 3.19, "highest_NQR_line_MHz": 0.519}}}, "structure": {"cell": {"a": 4.301, "b": 4.372, "c": 25.241}, "sites": [["Sr", "2a", 0, 0, 0], ["La", "4j", 0.5, 0, 0.3522], ["Pd", "4i", 0, 0, 0.2491], ["Pd", "4j", 0.5, 0, 0.099], ["Ge", "4i", 0, 0, 0.4503], ["Ge", "4j", 0.5, 0, 0.1978]], "relaxed_in": "r²SCAN", "starting_structure": "a calculated one from the Open Quantum Materials Database"}, "ground_state": {"method": "r²SCAN", "program": "our DFT code", "energy_above_hull_meV_per_atom": 15, "magnetic_order": "none"}, "notes_on_the_results": {"notes": ["The gradient at Pd1 and Pd2 is what is left of large parts that cancel. In our repeats of gradients over 0.3 × 10²¹ V/m² that passed our other checks, our DFT code's and VASP's sizes differed by over a quarter at 3 of 36 sites of Pd and 12 of 55 of Pt.", "At Sr, Pd1, Pd2, Ge1 and Ge2, a coarser mesh of k-points may change the gradient by up to a quarter, or by 0.04 × 10²¹ V/m² where it is small."]}, "run_times": {"this_property": ["Our DFT code, r²SCAN single point with electric field gradients (11 atoms, 880 k-points): 27 s on 16 vCPUs (AMD EPYC).", "Our DFT code, r²SCAN single point with electric field gradients (11 atoms, 400 k-points): 40 s on 4 vCPUs (AMD EPYC).", "Together these used 9.9 vCPU-minutes."]}}